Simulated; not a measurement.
{"formula": "Co2FeSi", "space_group": "P4/mmm", "property": "magnetic moments under pressure", "method": {"name": "r²SCAN, from cells of slightly less and more volume with the shape and atoms relaxed, at 0 K", "program": "dft", "known_error": "In our tests of r²SCAN on three strongly magnetic metals, the net moment's fall with pressure was within 12% of the measured one in two of them, but three times too small in YFe₂, and in 29 crystals whose d ln m/d ln V was 1 or more, another meta-GGA found no magnetic order in half, and typically differed by a factor of two in the rest."}, "notes": ["The remaining notes are on the crystal's structure and ground state.", "r²SCAN puts the magnetic metals Cr, Fe and Co too low in energy beside many of their compounds, so one that has been made can seem unstable, most of all where that element is among its competing phases.", "r²SCAN can give a metal moments that are too large, or that the real one lacks, and can choose the wrong order."], "values": {"log_moment_slope_with_log_volume": 0.65, "hydrostatic_bulk_modulus_GPa": 209}, "structure": {"cell": {"a": 2.823, "c": 5.518}, "sites": [["Co", "2g", 0, 0, 0.2575], ["Fe", "1c", 0.5, 0.5, 0], ["Si", "1d", 0.5, 0.5, 0.5]], "relaxed_in": "r²SCAN", "starting_structure": "a calculated one from the Alexandria database"}, "ground_state": {"method": "r²SCAN", "program": "dft", "energy_above_hull_meV_per_atom": 114, "magnetic_order": "ferromagnetic"}, "notes_on_the_results": {"notes": ["With 2% less and more volume (steps of 0.02 in ln V), and the shape and atoms relaxed, in the same magnetic order, the pressure changes by +4.33 and −4.02 GPa, which is a bulk modulus of 209 GPa. Each 1% of volume changes a by 0.38% and c by 0.25%.", "The integral of the spin density's size, which is 1.63 μB per atom, changes by −1.38% when squeezed and by +1.24% when stretched, so d ln m/d ln V is 0.65. The net moment changes by −0.071 and +0.059 μB per formula unit.", "The remaining notes are on the crystal's structure and ground state.", "The crystal lies 114 meV per atom above another structure of this formula, one from the Materials Project in space group Fm-3m."]}, "run_times": {"this_property": ["r²SCAN relaxation in a fixed cell, 7 runs (4 atoms, 4,624 k-points, spin-polarised): from 12 s (2 steps) to 31 s (3 steps) on 16 vCPUs, summing to 2.0 min."]}}